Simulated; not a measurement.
{"formula": "CaIn3", "space_group": "P6_3/mmc", "property": "relaxed structure and formation energy", "method": {"name": "r²SCAN", "program": "dft", "known_error": "On alloys and other crystals with few anions or none in our tests, it missed measured formation enthalpies by 0.05 eV per atom and volumes by 1.5% on average. Its competing phases and elements may have used any of our builds. Put on one zero, their energies agreed within 0.13 meV per atom in nine of ten, but about one magnetic run in fifty ended in another state."}, "notes": ["A learned potential took the relaxation's first steps, and DFT finished it. No distortion of lower symmetry was looked for, except any that an order of spins or orbitals brings, so the crystal may be unstable against one.", "The hull is built from a list of measured and predicted phases of these elements, in the same method. Most of those were relaxed by a learned potential and then loosely by DFT, which in a few left the potential's cell as it was.", "The states at the Fermi level are averaged over about 0.1 eV.", "The formation energy is relative to fcc Ca and tetragonal In."], "values": {"formation_energy_eV_per_atom": -0.399, "energy_above_hull_meV_per_atom": 46, "cohesive_energy_eV_per_atom": 2.72, "band_gap_eV": 0.0, "states_at_fermi_level_per_eV_per_atom": 0.38, "unenhanced_sommerfeld_coefficient_mJ_per_K2_per_mol_of_atoms": 0.89, "density_g_per_cm3": 6.16, "volume_Å3_per_atom": 25.91, "magnetic_order": "none", "dimensions_of_bonding": 3, "is_polar": false, "nearest_neighbours_Å": {"In–In": 3.22, "Ca–In": 3.32}, "neighbours": {"Ca": "12 In (6 at 3.32 and 6 at 3.38 Å) [anticuboctahedron]", "In": "8 In (4 at 3.22, 2 at 3.23 and 2 at 3.53 Å) and 4 Ca (2 at 3.32 and 2 at 3.38 Å) [anticuboctahedron]"}, "lowest_mixture_of_other_formulas": [{"formula": "CaIn2", "space_group": "P6_3/mmc", "share_of_atoms": 0.75, "formation_energy_eV_per_atom": -0.594, "structure_is_from": "the Materials Project"}, {"formula": "In", "share_of_atoms": 0.25}], "energy_above_that_mixture_meV_per_atom": 46}, "structure": {"cell": {"a": 6.756, "c": 5.244}, "sites": [["Ca", "2c", "1/3", "2/3", 0.25], ["In", "6h", 0.8408, 0.6816, 0.25]], "relaxed_in": "r²SCAN", "before_relaxation": {"source": "a guess, made by putting other elements into another crystal's structure, and relaxing or resizing it with learned potentials", "space_group": "P6_3/mmc", "cell": {"a": 6.757, "c": 5.211}, "sites": [["Ca", "2c", "1/3", "2/3", 0.25], ["In", "6h", 0.8405, 0.681, 0.25]]}}, "notes_on_the_results": {"notes": ["Another structure of this formula, one built by analogy with a form of EuIn₃, in space group Pm-3m, lies 17 meV per atom below the crystal. That structure has a formation energy of −0.416 eV per atom and 25.5 Å³ per atom, and is listed with 4 atoms in its primitive cell. On its own mesh of k-points, that structure's gap is zero in r²SCAN.", "The relaxed crystal is itself among the listed phases, one built by analogy with a form of EuIn₃.", "No moments survive from a start with parallel spins."]}, "run_times": {"relaxation_and_ground_state": ["The learned potential PET-MAD, first guess at the structure, which DFT may not use (8 atoms): 10 s on 4 vCPUs (AMD EPYC).", "r²SCAN single point, 4 runs (8 atoms): from 7 s (189 k-points, light settings) to 17 s (640 k-points) on 4 vCPUs (AMD EPYC), summing to 43 s.", "r²SCAN relaxation (8 atoms, 252 k-points, 5 steps): 16 s on 4 vCPUs (AMD EPYC).", "r²SCAN single point with band energies (8 atoms, 288 k-points, bands at 116 k-points): 17 s on 4 vCPUs (AMD EPYC).", "Together these used 5.7 vCPU-minutes."]}}